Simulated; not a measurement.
{"material": "amorphous SiO₂/largely crystalline HfO₂ with an oxide layer of 75% Al and 25% Ba", "family": "dipole layers between amorphous silica and largely crystalline hafnia", "design": {"dopant": "Ba", "codopant": "Al", "share": 75}, "added_cations_1e14_per_cm2": {"Al": 5.44, "Ba": 1.81}, "method": "Learned potentials made this structure. NEP89 quenched the two films, and PET-MAD relaxed them, and then, with every mass set to 25 u, melted the middle of the stack at 5000 K, held it at 3200 K for 4.5 ps, cooled it to 1400 K in 9 ps and then to 100 K, and relaxed it. r²SCAN at 500 eV (PAW, Γ point, dipole correction) then relaxed it for up to 12 steps, towards 0.12 eV/Å. Atoms tagged 0 stayed where the potentials put them, and those tagged 2 moved as one body. The undoped stacks' and crystalline oxides' values were calculated beforehand in the DFT code, with the same PAW files. A threshold shift is the vacuum step of a blank, which is the same stack with a layer of HfO₂, less this stack's.", "check_against_measurements": "This method missed its check: for six elements, differences between mean shifts were 0.32 V off, where 0.25 was allowed and predicting no change gives 0.44. That supports a large change's direction, and not its size. The other quantities are unchecked. Measured with Al alone, in other stacks: +40 mV for each 10¹⁴/cm² (Suarez-Segovia et al., IEEE Electron Device Letters), and +0.12 V for 0.56 nm of its oxide (Zheng et al., IEEE Transactions on Electron Devices, 2022). No measured shift was compared for Ba.", "limits": "There is no silicon channel, gate metal or fixed charge, and the layer was put at the interface by hand. The potentials have no explicit long-range electrostatics. PET-MAD's energies favour large dipoles more than r²SCAN's do, so it probably exaggerates differences between layers. The slab's free faces can set its gap. The melt's height is fixed by an assumed volume for each oxide, which the added thickness mostly repeats.", "note": "This is one small glass. Its step scatters from glass to glass by 0.6 to 1.2 V, depending on the layer, so only the mean of many is a prediction. A state's shares are as the DFT code divides it among the atoms, and another division would give other shares.", "zero_of_the_shifts": "The blank only adds HfO₂ to HfO₂, which should shift nothing, yet its vacuum step lies 0.26 ± 0.05 V from that of the stack with no layer, for an unknown cause. So the zero of these shifts is unsure by about that much, and those from the blank were mostly more negative than the measured ones.", "threshold_shift_of_all_cells_V": {"mean": -0.43, "standard_error": 0.08, "cells": 127, "mean_from_the_stack_with_no_layer": -0.165}, "r2SCAN": {"vacuum_step_hafnia_less_silica_eV": -0.28, "slab_gap_eV": 4.339, "highest_filled_state_shares": {"Si": 0.0, "O": 0.95, "Hf": 0.03, "Al": 0.01, "Ba": 0.0}, "lowest_empty_state_shares": {"Si": 0.2, "O": 0.64, "Hf": 0.12, "Al": 0.01, "Ba": 0.02}, "threshold_shift_V": -1.346, "largest_force_left_eV_per_angstrom": 0.1, "dopants": {"Al": {"effective_coordination_number": 4.39, "oxygen_bond_angstrom": 1.8, "share_of_its_oxygens_on_Si": 0.1, "share_of_its_oxygens_on_Hf": 0.9}, "Ba": {"effective_coordination_number": 4.31, "oxygen_bond_angstrom": 2.641, "share_of_its_oxygens_on_Si": 0.5, "share_of_its_oxygens_on_Hf": 0.62}}, "Si_O_Si_bridges": 45, "oxygens_on_one_Si": 6, "O_O_bonds": 0}, "structure_from_the_learned_potentials": {"cell_angstrom": [10.5, 10.5, 29.0], "elements": "Si Si O O Si O O Si O Si Si Si O O O O Si Si O O O O Si O O O O O Si O Si O O O O O Si O Si O Si O O O O O O O O O Si O Si Si Si Si O Si O O O O O Si Si O O O O O O Si O O O O O O Hf O O O O O Hf O O Hf O Hf O O Hf O O O Hf Hf O Hf Hf O O Hf O O O O Hf Hf O Hf Hf Hf O O O O Hf O O O O O O O Hf O Hf Hf O O Hf O O O O Hf Hf Hf O Hf O O O O Al Ba Al O O O O Al Ba O O Al O O O Al Al", "tags": "1001111011100101110100101010010110101001110001111110100011100001001110101122122121122222211111211212222112122221212111122211111121222121212111221111111111111111111", "positions_angstrom": [[7.224, 4.59, 13.043], [10.06, 7.42, 6.377], [2.42, 7.739, 7.515], [3.716, 8.126, 9.824], [0.398, 9.741, 14.437], [0.5, 3.563, 9.375], [6.263, 5.82, 9.993], [6.4, 3.985, 6.923], [5.776, 10.289, 10.788], [2.49, 1.861, 11.887], [8.424, 2.586, 11.401], [7.18, 6.887, 6.07], [9.618, 8.591, 7.428], [4.063, 1.451, 11.993], [2.889, 2.609, 8.439], [0.708, 9.369, 10.022], [0.586, 3.703, 10.974], [7.588, 5.024, 9.515], [6.654, 5.325, 5.98], [0.138, 5.173, 11.476], [2.307, 5.9, 5.719], [6.117, 7.909, 5.34], [5.096, 5.303, 11.005], [0.992, 3.598, 6.913], [4.218, 4.316, 10.066], [8.722, 7.001, 5.511], [9.781, 7.697, 11.572], [6.251, 1.048, 8.487], [8.091, 9.01, 7.793], [7.898, 3.773, 10.48], [3.432, 8.661, 8.365], [1.979, 0.906, 10.677], [1.824, 1.778, 13.329], [0.709, 1.144, 8.361], [7.854, 3.049, 12.867], [4.889, 4.062, 7.493], [9.37, 6.154, 11.295], [2.571, 5.163, 8.194], [4.986, 8.916, 5.965], [1.916, 7.655, 11.656], [1.541, 0.114, 9.34], [0.528, 9.583, 12.773], [0.806, 8.001, 5.473], [0.138, 6.085, 7.137], [6.625, 2.439, 6.342], [5.807, 0.184, 13.431], [7.887, 1.208, 10.771], [8.198, 5.776, 12.38], [10.028, 2.595, 11.557], [8.819, 6.048, 9.768], [3.488, 7.883, 11.388], [2.778, 10.134, 8.358], [0.636, 8.632, 11.492], [1.266, 2.675, 8.248], [3.678, 4.028, 8.559], [6.469, 0.862, 6.862], [4.299, 6.529, 11.7], [4.879, 0.051, 12.116], [7.149, 4.802, 14.604], [7.447, 4.266, 8.122], [7.717, 10.283, 6.806], [4.834, 8.659, 7.571], [3.55, 8.438, 5.278], [6.925, 0.319, 9.795], [1.484, 5.181, 6.968], [7.299, 7.582, 7.556], [2.096, 3.381, 11.427], [7.819, 9.551, 9.3], [9.515, 0.048, 14.589], [5.354, 0.035, 5.937], [3.97, 9.195, 12.209], [2.321, 7.546, 5.9], [7.445, 9.468, 18.33], [3.264, 5.455, 17.817], [3.633, 4.301, 23.671], [6.078, 7.795, 23.718], [7.746, 0.755, 20.064], [6.398, 6.043, 21.906], [7.515, 0.795, 22.186], [6.044, 6.122, 18.624], [3.677, 6.04, 21.71], [2.666, 0.84, 20.111], [0.527, 5.465, 16.596], [8.932, 9.543, 21.709], [7.515, 4.294, 22.192], [8.886, 7.795, 23.667], [3.632, 0.796, 23.662], [2.266, 7.792, 22.188], [6.073, 0.791, 23.711], [6.784, 6.022, 16.253], [3.192, 8.373, 17.298], [8.31, 7.082, 15.428], [2.214, 2.137, 15.236], [4.923, 4.349, 19.972], [8.88, 0.797, 23.663], [4.882, 8.07, 19.594], [9.968, 7.082, 16.511], [10.18, 6.043, 23.295], [2.456, 7.686, 20.053], [2.266, 4.294, 22.192], [4.931, 9.541, 23.29], [6.397, 2.545, 21.904], [1.152, 9.544, 21.908], [6.378, 4.048, 18.635], [2.472, 2.691, 17.982], [6.077, 4.29, 23.722], [5.668, 4.238, 16.765], [8.925, 2.548, 21.71], [4.929, 6.042, 23.298], [2.263, 0.795, 22.191], [3.676, 2.551, 21.712], [8.882, 6.08, 19.481], [7.518, 7.793, 22.192], [3.601, 2.652, 19.637], [1.147, 6.042, 21.901], [0.153, 2.979, 18.747], [2.001, 10.457, 17.805], [4.78, 10.298, 18.296], [9.022, 2.346, 19.597], [8.884, 4.301, 23.668], [3.679, 9.541, 21.706], [1.146, 2.544, 21.901], [2.435, 4.35, 20.073], [4.733, 6.315, 15.546], [0.194, 5.61, 19.378], [7.968, 4.241, 20.026], [1.372, 4.559, 18.193], [10.117, 0.583, 18.962], [10.179, 9.542, 23.297], [3.998, 6.199, 19.62], [0.828, 7.791, 23.718], [0.822, 0.795, 23.72], [4.928, 2.544, 23.297], [5.385, 2.261, 18.828], [0.827, 4.291, 23.718], [7.8, 2.486, 18.015], [3.636, 7.794, 23.66], [3.247, 9.439, 19.268], [10.177, 2.544, 23.295], [9.005, 9.503, 19.522], [5.803, 4.563, 12.258], [6.456, 0.718, 18.05], [6.402, 9.542, 21.898], [8.926, 6.045, 21.71], [0.586, 1.993, 16.337], [6.167, 7.906, 16.885], [2.916, 9.939, 16.351], [8.68, 2.363, 15.466], [4.04, 4.872, 16.292], [2.976, 3.914, 15.363], [0.238, 8.26, 15.12], [1.746, 10.328, 15.071], [9.712, 7.924, 18.376], [4.521, 7.89, 16.275], [7.924, 8.854, 13.666], [6.605, 0.717, 16.06], [7.731, 7.747, 20.063], [1.035, 1.452, 18.02], [8.288, 5.523, 17.595], [3.812, 1.103, 15.812], [4.356, 9.268, 15.25], [6.386, 7.969, 18.695], [5.213, 0.294, 15.11]]}, "structure_after_r2SCAN": {"cell_angstrom": [10.5, 10.5, 29.0], "elements": "Si Si O O Si O O Si O Si Si Si O O O O Si Si O O O O Si O O O O O Si O Si O O O O O Si O Si O Si O O O O O O O O O Si O Si Si Si Si O Si O O O O O Si Si O O O O O O Si O O O O O O Hf O O O O O Hf O O Hf O Hf O O Hf O O O Hf Hf O Hf Hf O O Hf O O O O Hf Hf O Hf Hf Hf O O O O Hf O O O O O O O Hf O Hf Hf O O Hf O O O O Hf Hf Hf O Hf O O O O Al Ba Al O O O O Al Ba O O Al O O O Al Al", "tags": "1001111011100101110100101010010110101001110001111110100011100001001110101122122121122222211111211212222112122221212111122211111121222121212111221111111111111111111", "positions_angstrom": [[7.231, 4.419, 13.046], [10.06, 7.42, 6.377], [2.42, 7.739, 7.515], [3.747, 8.055, 9.789], [0.406, 9.432, 14.448], [0.559, 3.564, 9.408], [6.292, 5.747, 10.035], [6.4, 3.985, 6.923], [5.697, 10.254, 10.749], [2.472, 1.743, 11.96], [8.445, 2.468, 11.366], [7.18, 6.887, 6.07], [9.618, 8.591, 7.428], [4.049, 1.355, 12.071], [2.889, 2.609, 8.439], [0.696, 9.335, 10.022], [0.612, 3.609, 11.018], [7.606, 4.944, 9.547], [6.654, 5.325, 5.98], [0.129, 5.052, 11.557], [2.307, 5.9, 5.719], [6.117, 7.909, 5.34], [5.111, 5.23, 11.029], [0.992, 3.598, 6.913], [4.206, 4.287, 10.07], [8.722, 7.001, 5.511], [9.771, 7.592, 11.565], [6.251, 1.048, 8.487], [8.091, 9.01, 7.793], [7.899, 3.646, 10.445], [3.432, 8.661, 8.365], [1.995, 0.863, 10.677], [1.771, 1.561, 13.374], [0.709, 1.144, 8.361], [7.883, 2.899, 12.832], [4.889, 4.062, 7.493], [9.375, 6.041, 11.34], [2.571, 5.163, 8.194], [4.986, 8.916, 5.965], [1.898, 7.509, 11.532], [1.526, 0.093, 9.348], [0.591, 9.4, 12.786], [0.806, 8.001, 5.473], [0.138, 6.085, 7.137], [6.625, 2.439, 6.342], [5.787, -0.03, 13.427], [7.878, 1.099, 10.762], [8.192, 5.635, 12.407], [10.05, 2.457, 11.492], [8.856, 5.932, 9.801], [3.471, 7.79, 11.346], [2.778, 10.134, 8.358], [0.63, 8.518, 11.462], [1.266, 2.675, 8.248], [3.678, 4.028, 8.559], [6.469, 0.862, 6.862], [4.33, 6.474, 11.707], [4.847, -0.058, 12.121], [7.149, 4.529, 14.609], [7.447, 4.266, 8.122], [7.717, 10.283, 6.806], [4.834, 8.659, 7.571], [3.55, 8.438, 5.278], [6.876, 0.266, 9.794], [1.484, 5.181, 6.968], [7.299, 7.582, 7.556], [2.098, 3.28, 11.533], [7.776, 9.507, 9.292], [9.531, -0.249, 14.621], [5.354, 0.035, 5.937], [3.894, 9.117, 12.169], [2.321, 7.546, 5.9], [7.475, 9.058, 18.312], [3.296, 5.058, 17.822], [3.67, 3.881, 23.664], [6.115, 7.375, 23.712], [7.767, 0.342, 20.048], [6.434, 5.623, 21.9], [7.551, 0.376, 22.18], [6.097, 5.72, 18.602], [3.714, 5.62, 21.704], [2.686, 0.43, 20.095], [0.574, 5.102, 16.59], [8.968, 9.123, 21.703], [7.552, 3.874, 22.186], [8.922, 7.376, 23.661], [3.668, 0.376, 23.655], [2.303, 7.372, 22.182], [6.11, 0.371, 23.705], [6.81, 5.668, 16.307], [3.192, 7.999, 17.261], [8.327, 6.73, 15.481], [2.218, 1.786, 15.308], [4.956, 3.939, 19.962], [8.916, 0.378, 23.656], [4.908, 7.663, 19.58], [10.013, 6.716, 16.515], [10.216, 5.623, 23.289], [2.495, 7.269, 20.035], [2.303, 3.875, 22.186], [4.968, 9.121, 23.283], [6.433, 2.126, 21.898], [1.188, 9.124, 21.902], [6.404, 3.631, 18.632], [2.505, 2.283, 17.946], [6.114, 3.87, 23.715], [5.7, 3.847, 16.759], [8.962, 2.129, 21.704], [4.965, 5.622, 23.291], [2.3, 0.375, 22.184], [3.713, 2.131, 21.705], [8.936, 5.675, 19.487], [7.555, 7.373, 22.185], [3.624, 2.24, 19.627], [1.184, 5.623, 21.894], [0.203, 2.578, 18.812], [2.017, 10.08, 17.795], [4.809, 9.886, 18.28], [9.042, 1.939, 19.595], [8.92, 3.881, 23.661], [3.716, 9.121, 21.699], [1.183, 2.124, 21.894], [2.465, 3.931, 20.054], [4.752, 5.937, 15.55], [0.247, 5.229, 19.363], [8.004, 3.829, 20.01], [1.4, 4.157, 18.178], [10.129, 0.178, 18.95], [10.215, 9.123, 23.291], [4.037, 5.79, 19.626], [0.865, 7.371, 23.711], [0.859, 0.375, 23.713], [4.965, 2.124, 23.29], [5.407, 1.85, 18.814], [0.863, 3.871, 23.712], [7.828, 2.081, 18.003], [3.672, 7.374, 23.654], [3.263, 9.032, 19.249], [10.214, 2.124, 23.288], [9.022, 9.1, 19.525], [5.808, 4.444, 12.259], [6.484, 0.306, 18.039], [6.439, 9.122, 21.892], [8.962, 5.626, 21.703], [0.562, 1.66, 16.375], [6.165, 7.535, 16.892], [2.945, 9.579, 16.349], [8.682, 2.05, 15.472], [4.074, 4.495, 16.296], [2.992, 3.552, 15.379], [0.207, 7.936, 15.083], [1.763, 9.994, 15.086], [9.754, 7.542, 18.372], [4.528, 7.513, 16.256], [7.846, 8.588, 13.904], [6.646, 0.297, 16.042], [7.764, 7.34, 20.051], [1.042, 1.06, 18.041], [8.35, 5.142, 17.592], [3.833, 0.745, 15.836], [4.408, 8.909, 15.237], [6.417, 7.573, 18.701], [5.216, -0.039, 15.114]]}, "run_times": ["melt and quench of 2 cells with the learned potential PET-MAD, 64 runs (163 atoms): 2,420 to 5,878 s each on 4 vCPUs (AMD EPYC, Intel Xeon).", "r²SCAN relaxation, 127 runs (163 atoms): 106 to 1,000 s each on 16 vCPUs (AMD EPYC, Intel Xeon).", "HSE06 single point, 4 runs (163 atoms): 404 to 1,352 s each on 16 vCPUs (AMD EPYC, Intel Xeon)."]}